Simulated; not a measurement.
{"formula": "MoAl5", "space_group": "P321", "property": "electric field gradients and quadrupole couplings", "method": {"name": "r²SCAN", "program": "dft", "known_error": "In our tests on 74 crystals, 83 quadrupole couplings of various elements lay typically 10% from the measured ones, and within 25% four times in five, though small ones can be far off."}, "notes": ["The gradients are for atoms at rest. Vzz is the tensor's principal value of largest size. A coupling is the size of eQVzz/h, for the isotope's tabulated quadrupole moment Q (Stone, IAEA, INDC(NDS)-0833, 2021). A site's number counts its element's sites in the structure's order."], "values": {"sites": {"Mo1": {"Vzz_1e21_V_per_m2": 6.41, "asymmetry": 0.0, "isotope": "95Mo", "quadrupole_coupling_size_MHz": 3.41, "highest_NQR_line_MHz": 1.02}, "Mo2": {"Vzz_1e21_V_per_m2": 5.42, "asymmetry": 0.0, "isotope": "95Mo", "quadrupole_coupling_size_MHz": 2.88, "highest_NQR_line_MHz": 0.865}, "Mo3": {"Vzz_1e21_V_per_m2": 5.49, "asymmetry": 0.0, "isotope": "95Mo", "quadrupole_coupling_size_MHz": 2.92, "highest_NQR_line_MHz": 0.876}, "Mo4": {"Vzz_1e21_V_per_m2": 6.39, "asymmetry": 0.0, "isotope": "95Mo", "quadrupole_coupling_size_MHz": 3.4, "highest_NQR_line_MHz": 1.02}, "Mo5": {"Vzz_1e21_V_per_m2": 5.6, "asymmetry": 0.0, "isotope": "95Mo", "quadrupole_coupling_size_MHz": 2.98, "highest_NQR_line_MHz": 0.893}, "Al1": {"Vzz_1e21_V_per_m2": 1.59, "asymmetry": 0.0, "Vzz_axis": "along c", "isotope": "27Al", "quadrupole_coupling_size_MHz": 5.65, "highest_NQR_line_MHz": 1.7}, "Al2": {"Vzz_1e21_V_per_m2": 0.78, "asymmetry": 0.0, "Vzz_axis": "along c", "isotope": "27Al", "quadrupole_coupling_size_MHz": 2.76, "highest_NQR_line_MHz": 0.827}, "Al3": {"Vzz_1e21_V_per_m2": 1.49, "asymmetry": 0.0, "Vzz_axis": "along c", "isotope": "27Al", "quadrupole_coupling_size_MHz": 5.27, "highest_NQR_line_MHz": 1.58}, "Al4": {"Vzz_1e21_V_per_m2": 0.78, "asymmetry": 0.0, "Vzz_axis": "along c", "isotope": "27Al", "quadrupole_coupling_size_MHz": 2.77, "highest_NQR_line_MHz": 0.83}, "Al5": {"Vzz_1e21_V_per_m2": 1.62, "asymmetry": 0.0, "Vzz_axis": "along c", "isotope": "27Al", "quadrupole_coupling_size_MHz": 5.73, "highest_NQR_line_MHz": 1.72}, "Al6": {"Vzz_1e21_V_per_m2": 1.52, "asymmetry": 0.0, "Vzz_axis": "along c", "isotope": "27Al", "quadrupole_coupling_size_MHz": 5.4, "highest_NQR_line_MHz": 1.62}, "Al7": {"Vzz_1e21_V_per_m2": 1.71, "asymmetry": 0.0, "Vzz_axis": "along c", "isotope": "27Al", "quadrupole_coupling_size_MHz": 6.08, "highest_NQR_line_MHz": 1.82}, "Al8": {"Vzz_1e21_V_per_m2": 2.33, "asymmetry": 0.0, "Vzz_axis": "along c", "isotope": "27Al", "quadrupole_coupling_size_MHz": 8.25, "highest_NQR_line_MHz": 2.48}, "Al9": {"Vzz_1e21_V_per_m2": 2.32, "asymmetry": 0.0, "Vzz_axis": "along c", "isotope": "27Al", "quadrupole_coupling_size_MHz": 8.21, "highest_NQR_line_MHz": 2.46}, "Al10": {"Vzz_1e21_V_per_m2": 1.7, "asymmetry": 0.0, "Vzz_axis": "along c", "isotope": "27Al", "quadrupole_coupling_size_MHz": 6.03, "highest_NQR_line_MHz": 1.81}, "Al11": {"Vzz_1e21_V_per_m2": -3.4, "asymmetry": 0.49, "Vzz_axis": "at 17° to its shortest bond (to Mo)", "isotope": "27Al", "quadrupole_coupling_size_MHz": 12.1, "highest_NQR_line_MHz": 3.47}, "Al12": {"Vzz_1e21_V_per_m2": -3.37, "asymmetry": 0.47, "Vzz_axis": "at 17° to its shortest bond (to Mo)", "isotope": "27Al", "quadrupole_coupling_size_MHz": 11.9, "highest_NQR_line_MHz": 3.45}, "Al13": {"Vzz_1e21_V_per_m2": -3.17, "asymmetry": 0.45, "Vzz_axis": "at 46° to its shortest bond (to Al)", "isotope": "27Al", "quadrupole_coupling_size_MHz": 11.2, "highest_NQR_line_MHz": 3.25}, "Al14": {"Vzz_1e21_V_per_m2": -3.21, "asymmetry": 0.47, "Vzz_axis": "at 47° to its shortest bond (to Al)", "isotope": "27Al", "quadrupole_coupling_size_MHz": 11.4, "highest_NQR_line_MHz": 3.28}, "Al15": {"Vzz_1e21_V_per_m2": -2.95, "asymmetry": 0.45, "Vzz_axis": "at 64° to its shortest bond (to Al)", "isotope": "27Al", "quadrupole_coupling_size_MHz": 10.5, "highest_NQR_line_MHz": 3.03}, "Al16": {"Vzz_1e21_V_per_m2": -3.35, "asymmetry": 0.45, "Vzz_axis": "at 16° to its shortest bond (to Mo)", "isotope": "27Al", "quadrupole_coupling_size_MHz": 11.9, "highest_NQR_line_MHz": 3.44}}}, "structure": {"cell": {"a": 4.89, "c": 43.873}, "sites": [["Mo", "2c", 0, 0, 0.1497], ["Mo", "2c", 0, 0, 0.351], ["Mo", "2d", "1/3", "2/3", 0.0496], ["Mo", "2d", "1/3", "2/3", 0.2508], ["Mo", "2d", "1/3", "2/3", 0.5496], ["Al", "2c", 0, 0, 0.0487], ["Al", "2c", 0, 0, 0.2502], ["Al", "2c", 0, 0, 0.4515], ["Al", "2d", "1/3", "2/3", 0.1502], ["Al", "2d", "1/3", "2/3", 0.3516], ["Al", "2d", "1/3", "2/3", 0.4487], ["Al", "2d", "1/3", "2/3", 0.6511], ["Al", "2d", "1/3", "2/3", 0.7498], ["Al", "2d", "1/3", "2/3", 0.8499], ["Al", "2d", "1/3", "2/3", 0.9486], ["Al", "3e", 0.6587, 0, 0], ["Al", "3f", 0.3421, 0, 0.5], ["Al", "6g", -0.0069, 0.3252, 0.6996], ["Al", "6g", -0.0076, 0.3264, 0.9001], ["Al", "6g", 0.0056, 0.6721, 0.2002], ["Al", "6g", -0.0092, 0.6661, 0.4004]], "relaxed_in": "r²SCAN", "starting_structure": "a measured one from the Crystallography Open Database"}, "ground_state": {"method": "r²SCAN", "program": "dft", "energy_above_hull_meV_per_atom": 0, "magnetic_order": "none"}, "notes_on_the_results": {"notes": ["By Löwdin's projections, Al11's p orbital along the axis of Vzz holds 0.81 electrons, and the two across it 0.64 each on average; Al12's p orbital along the axis of Vzz holds 0.81 electrons, and the two across it 0.64 each on average; Al16's p orbital along the axis of Vzz holds 0.81 electrons, and the two across it 0.64 each on average. These counts move charge from anions to cations, so they compare only between sites with like neighbours, and to about 0.03 electron. In our tests an imbalance of under 0.2 electron followed the gradient poorly.", "At Mo1, Mo2, Mo3, Mo4 and Mo5, a coarser mesh of k-points may change the gradient by up to a quarter, or by 0.04 × 10²¹ V/m² where it is small."]}, "run_times": {"this_property": ["r²SCAN single point with electric field gradients, 2 runs (60 atoms): 21 s (81 k-points) and 46 s (144 k-points) on 16 vCPUs.", "r²SCAN single point (60 atoms, 144 k-points): 65 s on 16 vCPUs (AMD EPYC).", "Together these used 35 vCPU-minutes."]}}